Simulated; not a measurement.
{"series": "Loss of X from Ge(NH2)2X2 as a radical, in the gas", "what_changes": "the ligand X", "about": "These values are gathered from the members' own records, and the series may have further members that aren't given here. A pair of members is compared in the methods that have both. The methods disagree on it if two put it in opposite orders, each by more than any stated margin, and it's otherwise too close to tell if one is within that margin. Signs are counted likewise. A percentage is null where the mean size is within the margin. Agreement between methods doesn't show that they're right.", "quantities": [{"quantity": "the reaction's enthalpy at 298 K, in kJ/mol", "methods_and_checks": ["Single points, in Gaussian bases, on PBE0-D3(BJ) structures, with shared vibrational and spin–orbit terms. CCSD(T) is in a triple-zeta basis, with MP2's correction to quadruple zeta. A member may never have been made. The check that follows covers only the members that are marked as within it. On 36 measured main-group bond enthalpies (nearly all to H, halogens or alkyls, and none of them to Ga or In), ωB97M-V is off by a mean of 10 kJ/mol (3.1%), and passes the marks that were set beforehand."], "members": [{"member": "GeMe2(NH2)2 (X = Me)", "note": "It's within the check.", "ωB97M-V": 325.7, "PBE0-D3(BJ)": 315.2, "r²SCAN-D4": 294.5, "ωB97M(2)": 333.7, "CCSD(T)": 330.6}, {"member": "GeCl2(NH2)2 (X = Cl)", "note": "It's within the check.", "ωB97M-V": 400.2, "PBE0-D3(BJ)": 395.2, "r²SCAN-D4": 391.3, "ωB97M(2)": 405.1, "CCSD(T)": 401.8}, {"member": "Ge(NH2)2(NMe2)2 (X = NMe2, dimethylamido)", "ωB97M-V": 306.4, "PBE0-D3(BJ)": 288.1, "r²SCAN-D4": 266.8, "ωB97M(2)": 318.0, "CCSD(T)": 320.1}], "agreement": {"margin": 4.0, "all methods": {"on_each_member's_sign": {"agree": 3, "disagree": 0}, "on_each_pair's_order": {"agree": 3, "disagree": 0}}, "PBE0-D3(BJ) against ωB97M-V": {"on_each_member's_sign": {"agree": 3, "disagree": 0}, "on_each_pair's_order": {"agree": 3, "disagree": 0}, "mean_difference": -11.3, "mean_absolute_difference_as_percent_of_the_mean_size": 3.3, "mean_absolute_difference_in_changes_between_members_as_percent_of_their_mean_size": 14.2}, "r²SCAN-D4 against ωB97M-V": {"on_each_member's_sign": {"agree": 3, "disagree": 0}, "on_each_pair's_order": {"agree": 3, "disagree": 0}, "mean_difference": -26.6, "mean_absolute_difference_as_percent_of_the_mean_size": 7.7, "mean_absolute_difference_in_changes_between_members_as_percent_of_their_mean_size": 32.7}, "ωB97M(2) against ωB97M-V": {"on_each_member's_sign": {"agree": 3, "disagree": 0}, "on_each_pair's_order": {"agree": 3, "disagree": 0}, "mean_difference": 8.17, "mean_absolute_difference_as_percent_of_the_mean_size": 2.4, "mean_absolute_difference_in_changes_between_members_as_percent_of_their_mean_size": 7.1}, "CCSD(T) against ωB97M-V": {"on_each_member's_sign": {"agree": 3, "disagree": 0}, "on_each_pair's_order": {"agree": 3, "disagree": 0}, "mean_difference": 6.73, "mean_absolute_difference_as_percent_of_the_mean_size": 2.0, "mean_absolute_difference_in_changes_between_members_as_percent_of_their_mean_size": 12.9}}}, {"quantity": "the length of the bond that breaks, in Å", "methods_and_checks": ["Relaxed in PBE0-D3(BJ), in the DFT code. On 33 measured gas-phase bond lengths, PBE0-D3(BJ) is off by a mean of 0.009 Å (0.5%), and passes the marks that were set beforehand."], "members": [{"member": "GeMe2(NH2)2 (X = Me)", "PBE0-D3(BJ)": 1.936}, {"member": "GeCl2(NH2)2 (X = Cl)", "PBE0-D3(BJ)": 2.148}, {"member": "Ge(NH2)2(NMe2)2 (X = NMe2, dimethylamido)", "PBE0-D3(BJ)": 1.826}]}]}